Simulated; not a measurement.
{"formula": "CoIr3", "space_group": "Pmmm", "property": "relaxed structure and formation energy", "method": {"name": "r²SCAN", "program": "dft", "known_error": "On magnetic metals in our tests, it missed measured formation enthalpies by 0.08 eV per atom and volumes by 2% on average. Its competing phases and elements may have used one too. Put on one zero, their energies agreed within 0.13 meV per atom in nine of ten, but about one magnetic run in fifty ended in another state."}, "notes": ["A learned potential took the relaxation's first steps, and DFT finished it. No distortion of lower symmetry was looked for, except any that an order of spins or orbitals brings, so the crystal may be unstable against one.", "The values with spin–orbit coupling rest on a further run, with no atom moved and the spins started along c. All the others leave it out.", "The hull is built from a list of measured and predicted phases of these elements, in the same method. Most of those were relaxed by a learned potential and then loosely by DFT, which in a few left the potential's cell as it was.", "In our tests the cohesive energies of 22 transition metals missed by 0.4 eV per atom on average, and a compound carries its elements' errors in proportion.", "The states at the Fermi level are averaged over about 0.1 eV.", "A label such as Ir1 counts that element's sites, in the structure's order.", "The formation energy is relative to ferromagnetic fcc Co (lower in r²SCAN than its usual form) and fcc Ir.", "r²SCAN puts the magnetic metals Cr, Fe and Co too low in energy beside many of their compounds, so one that has been made can seem unstable, most of all where that element is among its competing phases. In our tests, the formation energies of CoSb, Co₂P, Zr₂Co, HfCo₂, FeGe, FeSi and Cr₃Si lay about 0.1 to 0.2 eV per atom above measured ones, but those of Pt's alloys with Cr or Fe (CrPt₃, FePt, FePt₃ and Fe₃Pt) lay about as far below.", "r²SCAN can give a metal moments that are too large, or that the real one lacks, and can choose the wrong order."], "caution": "Some of these results are doubtful; see the notes after them.", "structure": {"cell": {"a": 2.691, "b": 3.757, "c": 5.337}, "sites": [["Co", "1a", 0, 0, 0], ["Ir", "1c", 0, 0, 0.5], ["Ir", "2t", 0.5, 0.5, 0.2442]], "relaxed_in": "r²SCAN", "before_relaxation": {"source": "a calculated one from the Alexandria database", "space_group": "Pmmm", "cell": {"a": 2.704, "b": 3.772, "c": 5.375}, "sites": [["Co", "1a", 0, 0, 0], ["Ir", "1c", 0, 0, 0.5], ["Ir", "2t", 0.5, 0.5, 0.2425]]}}, "values": {"formation_energy_eV_per_atom": 0.026, "energy_above_hull_meV_per_atom": 26, "cohesive_energy_eV_per_atom": 6.5, "band_gap_eV": 0.0, "states_at_fermi_level_per_eV_per_atom": 0.82, "unenhanced_sommerfeld_coefficient_mJ_per_K2_per_mol_of_atoms": 1.94, "density_g_per_cm3": 19.56, "volume_Å3_per_atom": 13.49, "magnetic_order": "antiferromagnetic", "kind_of_order_is_decided_in_this_method": false, "net_moment_μB_per_formula_unit": 0.0, "formation_energy_with_spin_orbit_eV_per_atom": 0.019, "band_gap_with_spin_orbit_eV": 0.0, "states_at_fermi_level_with_spin_orbit_per_eV_per_atom": 0.86, "dimensions_of_bonding": 3, "is_polar": false, "nearest_neighbours_Å": {"Ir–Ir": 2.61, "Co–Ir": 2.65}, "neighbours": {"Co": "10 Ir (8 at 2.65 and 2 at 2.67 Å) and 2 Co at 2.69 Å [cuboctahedron]", "Ir1": "2 Co at 2.67 Å and 10 Ir (8 at 2.68 and 2 at 2.69 Å) [cuboctahedron]", "Ir2": "8 Ir at 2.61 to 2.73 Å and 4 Co at 2.65 Å [cuboctahedron]"}, "lowest_mixture_of_other_formulas": [{"formula": "Ir", "share_of_atoms": 0.75}, {"formula": "Co", "share_of_atoms": 0.25}], "energy_above_that_mixture_meV_per_atom": 26}, "notes_on_the_results": {"notes": ["Another structure of this formula, one built by analogy with a form of NiIr₃, in space group I4/mmm, lies 23 meV per atom below the crystal. That structure has a formation energy of 0.003 eV per atom and 13.6 Å³ per atom, and is listed with 4 atoms in its primitive cell. On its own mesh of k-points, that structure's gap is zero in r²SCAN.", "The magnetic order is undecided, since the lowest states are too close to rank with confidence.", "In its magnetic order, a distortion shifts atoms by up to 0.04 Å, which is averaged out in the structure that is given."]}, "run_times": {"relaxation_and_ground_state": ["The learned potential PET-OMat, first guess at the structure, which DFT may not use (4 atoms): 12 s on 4 vCPUs (Intel Xeon).", "r²SCAN single point, 13 runs: from 7 s (4 atoms, 864 k-points, light settings) to 37 s (8 atoms, 432 k-points, spin-polarised, light settings) on 4 vCPUs (AMD EPYC), summing to 4.2 min.", "r²SCAN single point, 5 runs (spin-polarised): from 10 s (16 atoms, 216 k-points, light settings) to 57 s (16 atoms, 1,000 k-points) on 16 vCPUs (AMD EPYC), summing to 1.9 min.", "r²SCAN relaxation, 7 runs (spin-polarised): from 9 s (4 atoms, 700 k-points, 5 steps) to 45 s (8 atoms, 2,000 k-points, 4 steps) on 16 vCPUs (AMD EPYC), summing to 3.1 min.", "r²SCAN single point with band energies (16 atoms, 1,000 k-points, bands at 163 k-points, spin-polarised): 1.9 min on 16 vCPUs (AMD EPYC).", "r²SCAN single point with density of states (16 atoms, 96 k-points, 768-point k-mesh for the density of states, spin-polarised): 38 s on 16 vCPUs (AMD EPYC).", "r²SCAN+SOC single point with density of states (16 atoms, 96 k-points, 768-point k-mesh for the density of states): 8.2 min on 16 vCPUs (AMD EPYC).", "Together these used 4.5 vCPU-hours."]}}